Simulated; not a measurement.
{"formula": "YAg2BiSe4", "space_group": "P2/m", "property": "orbital make-up of the electronic states", "method": {"name": "r²SCAN, with Löwdin's projections of the states", "program": "our DFT code", "known_error": "In our tests on 61 crystals, our DFT code and VASP agreed within 0.05 eV on a centre and 1 point on a share nine times in ten, but another choice of orbitals often changes a share by 10 to 60% of itself, and typically moves a centre by 0.1 eV, or by 0.3 for an early metal's d and 0.7 for a metal's p."}, "notes": ["Our DFT code projects the states on free atoms' orbitals, made orthogonal by Löwdin's method, and our own script averages over energy, so counts and shares are approximate.", "A shell's centre is the mean energy of the middle 80% of its filled states, over all its element's atoms, and its marks are the means around their 10% and 90% points. Its count includes its share of the bonds, so a formally empty shell has one too.", "Energies are from the valence-band top, and states are counted down to −12 eV, or −17 for Y 4d, Bi 6s, Bi 6p and Se 4p. A shell may have gaps between its marks, so its centre is a mean and needn't be a level. Weight in a distant band can pull a mark far out, and the centre too.", "The shares of the highest filled and the lowest empty state are means over any states that are degenerate with them. Those within 0.3 eV can differ, since a flatter band nearby can outweigh that state.", "The rest of the states lies in shells that aren't named, such as most elements' outer s, or in no orbital, as between the atoms. Most metals' empty p shells aren't projected on, so their neighbours' counts and shares take in part of that weight.", "The d shell of Y is wide enough to take in part of the neighbours' states, so its weight in the filled states can be too high.", "These states are calculated without spin–orbit coupling, which would split Bi 6p and Se 4p.", "The remaining notes are on the crystal's structure and ground state.", "r²SCAN puts Cu's and Ag's filled d levels too high, so such a compound's gap is typically 0.6 to 1.1 eV too narrow, and can close.", "With spin–orbit coupling a gap in r²SCAN is usually too narrow, so it needn't be nearer the real one than the gap without."], "values": {"filled_shells": {"Ag 4d": {"electrons_per_atom": 9.9, "centre_eV": -3.56, "lower_mark_eV": -4.5, "upper_mark_eV": -2.0}, "Y 4d": {"electrons_per_atom": 1.7, "centre_eV": null, "lower_mark_eV": null, "upper_mark_eV": -1.2}, "Bi 6s": {"electrons_per_atom": 2.0, "centre_eV": -10.71, "lower_mark_eV": -14.0, "upper_mark_eV": -4.0}, "Bi 6p": {"electrons_per_atom": 2.3, "centre_eV": null, "lower_mark_eV": null, "upper_mark_eV": -1.6}, "Se 4p": {"electrons_per_atom": 4.8, "centre_eV": -2.89, "lower_mark_eV": -4.9, "upper_mark_eV": -1.0}}, "shares_within_0.3_eV_of_the_valence_band_top_percent": {"Se 4p": 69, "Ag 4d": 15, "Bi 6s": 8, "Y 4d": 3, "Bi 6p": 2, "the rest": 2}, "shares_within_0.3_eV_of_the_conduction_band_bottom_percent": {"Bi 6p": 53, "Se 4p": 8, "Y 4d": 1, "Ag 4d": 1, "the rest": 37}, "shares_of_the_highest_filled_state_percent": {"Se 4p": 75, "Ag 4d": 15, "Bi 6s": 9, "the rest": 2}, "shares_of_the_lowest_empty_state_percent": {"Bi 6p": 57, "Se 4p": 3, "Y 4d": 1, "the rest": 39}}, "structure": {"cell": {"a": 6.96, "b": 4.157, "c": 7.239, "beta": 110.48}, "sites": [["Ag", "1a", 0, 0, 0], ["Ag", "1f", 0, 0.5, 0.5], ["Y", "1e", 0.5, 0.5, 0], ["Bi", "1g", 0.5, 0, 0.5], ["Se", "2m", 0.2512, 0, 0.7543], ["Se", "2n", 0.2436, 0.5, 0.2412]], "relaxed_in": "r²SCAN", "starting_structure": "a calculated one from the Alexandria database"}, "ground_state": {"method": "r²SCAN", "program": "our DFT code", "energy_above_hull_meV_per_atom": 25, "magnetic_order": "none"}, "notes_on_the_results": {"notes": ["Part of Y 4d lies far down, among the s bands, which pull its lower mark down to −12.1 eV, and can pull its centre too, which comes out at −3.83 eV, so neither is given as a value.", "Part of Bi 6p lies far down, among the s bands, which pull its lower mark down to −11.1 eV, and can pull its centre too, which comes out at −4.41 eV, so neither is given as a value."]}, "run_times": {"this_property": ["Our DFT code, r²SCAN single point with density of states (8 atoms, 175 k-points, 936-point k-mesh for the density of states): 26 s on 16 vCPUs (AMD EPYC)."]}}